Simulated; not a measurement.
{"material": "amorphous SiO₂/largely crystalline HfO₂ with an oxide layer of 50% Ac and 50% P", "family": "dipole layers between amorphous silica and largely crystalline hafnia", "design": {"dopant": "P", "codopant": "Ac", "share": 50}, "added_cations_1e14_per_cm2": {"Ac": 3.63, "P": 3.63}, "method": "Learned potentials made this structure. NEP89 quenched the two films, and PET-MAD relaxed them, and then, with every mass set to 25 u, melted the middle of the stack at 5000 K, held it at 3200 K for 4.5 ps, cooled it to 1400 K in 9 ps and then to 100 K, and relaxed it. r²SCAN at 500 eV (PAW, Γ point, dipole correction) then relaxed it for up to 12 steps, towards 0.12 eV/Å. Atoms tagged 0 stayed where the potentials put them, and those tagged 2 moved as one body. The undoped stacks' and crystalline oxides' values were calculated beforehand in the DFT code, with the same PAW files. A threshold shift is the vacuum step of a blank, which is the same stack with a layer of HfO₂, less this stack's. In trials with P alone, no chain of bonds joined the silica to the hafnia in 3 of 16 cells. The shift of such a cell is that of two separate faces with the oxide between them, and not of a bonded gate stack.", "check_against_measurements": "This method missed its check: for six elements, differences between mean shifts were 0.32 V off, where 0.25 was allowed and predicting no change gives 0.44. That supports a large change's direction, and not its size. The other quantities are unchecked. No measured shift was compared for Ac. No measured shift was compared for P.", "limits": "There is no silicon channel, gate metal or fixed charge, and the layer was put at the interface by hand. The potentials have no explicit long-range electrostatics. PET-MAD's energies favour large dipoles more than r²SCAN's do, so it probably exaggerates differences between layers. The slab's free faces can set its gap. The melt's height is fixed by an assumed volume for each oxide, which the added thickness mostly repeats.", "note": "This is one small glass. Its step scatters from glass to glass by 0.6 to 1.2 V, depending on the layer, so only the mean of many is a prediction. A state's shares are as the DFT code divides it among the atoms, and another division would give other shares.", "zero_of_the_shifts": "The blank only adds HfO₂ to HfO₂, which should shift nothing, yet its vacuum step lies 0.26 ± 0.05 V from that of the stack with no layer, for an unknown cause. So the zero of these shifts is unsure by about that much, and those from the blank were mostly more negative than the measured ones.", "threshold_shift_of_all_cells_V": {"mean": -0.328, "standard_error": 0.091, "cells": 127, "mean_from_the_stack_with_no_layer": -0.067}, "r2SCAN": {"vacuum_step_hafnia_less_silica_eV": -2.009, "slab_gap_eV": 3.768, "highest_filled_state_shares": {"O": 0.92, "Si": 0.01, "Hf": 0.02, "Ac": 0.05, "P": 0.01}, "lowest_empty_state_shares": {"O": 0.4, "Si": 0.0, "Hf": 0.6, "Ac": 0.0, "P": 0.0}, "threshold_shift_V": 0.085, "largest_force_left_eV_per_angstrom": 0.069, "dopants": {"Ac": {"effective_coordination_number": 5.73, "oxygen_bond_angstrom": 2.551, "share_of_its_oxygens_on_Si": 0.14, "share_of_its_oxygens_on_Hf": 0.68}, "P": {"effective_coordination_number": 3.89, "oxygen_bond_angstrom": 1.539, "share_of_its_oxygens_on_Si": 0.0, "share_of_its_oxygens_on_Hf": 0.73}}, "Si_O_Si_bridges": 47, "oxygens_on_one_Si": 2, "O_O_bonds": 0}, "structure_from_the_learned_potentials": {"cell_angstrom": [10.5, 10.5, 30.0], "elements": "O O O O O Si O Si O O O O Si O Si O Si O Si O O O O Si O Si Si Si O Si O O O Si O Si Si O Si Si O O Si O O Si O Si O O O O O O O Si Si O O O O Si O O O O O O Si O O Si O O O O Hf O Hf Hf Hf Hf O O O O O O O Hf O O O O O O Hf O Hf Hf O O O O O O Hf O O O O Hf O Hf O O O Hf O Hf O O O O Hf O O O O O Hf Hf Hf O O Hf Hf O O Hf O Hf Hf Hf O O Ac O P O O Ac O Ac O P O O O O P P O O Ac O O O", "tags": "111010001010100110011111111010010001111111010010001100111010000001000010112111222221212221211121221211112122112121212222221122122212111112112112111111111111111111111111", "positions_angstrom": [[4.078, 1.878, 10.212], [1.578, 8.456, 12.315], [5.58, 5.891, 11.192], [7.817, 4.798, 7.91], [10.246, 4.002, 12.05], [1.522, 1.25, 6.16], [5.402, 3.393, 7.654], [4.64, 0.647, 6.291], [4.196, 8.62, 12.007], [2.52, 8.545, 5.34], [3.886, 4.701, 9.664], [1.077, 5.396, 6.64], [4.445, 0.509, 9.407], [9.558, 6.74, 7.872], [8.636, 4.002, 6.754], [9.485, 0.973, 9.214], [2.858, 7.803, 11.521], [3.071, 0.876, 6.046], [10.462, 2.067, 8.513], [2.576, 7.826, 9.91], [3.014, 7.33, 16.888], [7.533, 6.724, 9.594], [4.014, 1.283, 12.844], [9.56, 5.384, 11.505], [10.453, 1.362, 11.664], [10.468, 8.381, 11.975], [5.667, 9.272, 11.717], [1.106, 8.886, 6.057], [8.033, 5.687, 11.985], [4.436, 5.568, 5.658], [0.708, 10.421, 5.597], [0.627, 2.951, 9.692], [4.964, 9.688, 5.657], [10.241, 6.297, 6.452], [1.336, 2.779, 5.554], [8.117, 10.197, 12.978], [4.178, 5.15, 11.188], [8.176, 0.209, 11.413], [3.668, 2.355, 11.737], [9.599, 0.32, 10.685], [3.085, 6.201, 11.788], [9.554, 5.101, 9.917], [2.011, 4.146, 6.186], [10.296, 9.348, 10.656], [1.316, 8.785, 7.684], [4.153, 4.334, 8.138], [2.079, 2.748, 11.864], [5.995, 3.208, 6.129], [0.04, 7.7, 5.674], [4.352, 5.691, 7.279], [10.326, 6.774, 11.785], [9.305, 8.953, 12.996], [7.597, 3.036, 6.024], [9.241, 5.176, 5.785], [3.036, 10.218, 9.234], [0.605, 2.823, 11.283], [6.987, 6.59, 11.105], [9.753, 3.099, 7.495], [6.784, 8.114, 11.529], [5.626, 4.54, 5.264], [3.855, 8.33, 7.579], [4.02, 8.399, 5.949], [4.667, 7.1, 5.213], [5.421, 1.825, 5.525], [1.115, 1.322, 7.705], [5.481, 10.181, 10.378], [2.792, 3.655, 7.54], [5.012, 0.698, 7.875], [2.661, 8.774, 8.601], [3.067, 4.83, 5.144], [4.349, 3.803, 12.047], [8.626, 5.834, 8.84], [2.308, 1.4, 15.671], [5.925, 3.087, 20.063], [2.252, 2.04, 24.854], [5.563, 9.761, 18.084], [3.662, 10.046, 20.554], [5.81, 0.162, 21.027], [7.502, 8.438, 24.427], [2.251, 5.851, 23.332], [0.502, 8.439, 24.43], [0.502, 3.187, 24.429], [7.502, 6.965, 23.039], [9.509, 0.464, 21.249], [0.501, 9.689, 22.845], [7.072, 8.33, 19.513], [0.503, 1.716, 23.04], [5.753, 7.293, 24.853], [0.502, 4.439, 22.847], [4.541, 5.673, 17.141], [9.25, 9.732, 24.801], [5.646, 7.187, 17.904], [2.066, 9.187, 19.535], [1.254, 4.165, 14.367], [9.251, 2.04, 24.853], [9.36, 3.194, 20.727], [4.003, 8.438, 24.43], [7.501, 1.715, 23.039], [5.767, 1.446, 18.796], [5.751, 5.851, 23.331], [8.095, 5.137, 18.96], [2.497, 5.786, 21.201], [5.779, 5.452, 21.159], [9.011, 8.39, 21.194], [2.252, 7.291, 24.856], [9.38, 6.937, 17.663], [5.751, 0.602, 23.329], [9.252, 7.291, 24.855], [9.722, 9.456, 19.032], [9.16, 5.717, 21.184], [4.0, 4.437, 22.848], [0.379, 9.224, 20.708], [7.501, 9.688, 22.843], [0.659, 5.178, 20.592], [4.0, 9.688, 22.846], [5.911, 4.334, 16.8], [2.249, 9.733, 24.804], [2.251, 0.602, 23.33], [0.502, 6.966, 23.04], [9.252, 0.603, 23.328], [5.752, 2.042, 24.854], [5.751, 4.483, 24.806], [0.47, 4.634, 18.735], [7.716, 0.738, 19.143], [7.502, 3.187, 24.43], [4.002, 1.715, 23.04], [4.698, 1.861, 17.205], [4.001, 6.964, 23.043], [7.5, 4.438, 22.846], [2.249, 4.482, 24.806], [7.547, 4.2, 20.672], [9.252, 5.852, 23.331], [7.753, 9.952, 20.703], [1.922, 0.447, 21.298], [10.142, 0.032, 16.5], [9.534, 4.876, 17.347], [4.056, 4.492, 20.701], [9.251, 4.481, 24.803], [0.395, 7.172, 19.933], [9.356, 1.14, 17.874], [5.752, 9.733, 24.803], [0.476, 2.05, 20.843], [8.831, 7.09, 19.595], [4.002, 3.187, 24.431], [0.5, 1.367, 19.009], [4.686, 6.691, 15.252], [0.191, 1.754, 14.663], [3.332, 8.901, 14.93], [5.658, 8.416, 18.798], [4.604, 8.316, 19.891], [3.808, 4.761, 18.766], [0.763, 8.48, 17.43], [3.841, 1.158, 19.499], [4.563, 0.756, 15.006], [6.363, 2.609, 15.016], [6.95, 3.338, 16.183], [7.389, 2.34, 17.331], [1.984, 3.353, 20.605], [0.56, 5.742, 16.179], [2.878, 4.695, 16.197], [3.391, 7.481, 15.375], [1.712, 5.215, 15.307], [2.256, 6.58, 14.615], [8.17, 4.249, 15.902], [2.414, 2.571, 17.77], [10.146, 2.798, 16.9], [6.43, 9.951, 13.053], [8.583, 0.722, 14.075]]}, "structure_after_r2SCAN": {"cell_angstrom": [10.5, 10.5, 30.0], "elements": "O O O O O Si O Si O O O O Si O Si O Si O Si O O O O Si O Si Si Si O Si O O O Si O Si Si O Si Si O O Si O O Si O Si O O O O O O O Si Si O O O O Si O O O O O O Si O O Si O O O O Hf O Hf Hf Hf Hf O O O O O O O Hf O O O O O O Hf O Hf Hf O O O O O O Hf O O O O Hf O Hf O O O Hf O Hf O O O O Hf O O O O O Hf Hf Hf O O Hf Hf O O Hf O Hf Hf Hf O O Ac O P O O Ac O Ac O P O O O O P P O O Ac O O O", "tags": "111010001010100110011111111010010001111111010010001100111010000001000010112111222221212221211121221211112122112121212222221122122212111112112112111111111111111111111111", "positions_angstrom": [[4.146, 1.835, 10.246], [1.599, 8.418, 12.326], [5.686, 5.726, 11.229], [7.817, 4.798, 7.91], [10.396, 4.05, 12.025], [1.522, 1.25, 6.16], [5.402, 3.393, 7.654], [4.64, 0.647, 6.291], [4.193, 8.62, 11.978], [2.52, 8.545, 5.34], [3.925, 4.677, 9.674], [1.077, 5.396, 6.64], [4.47, 0.481, 9.411], [9.558, 6.74, 7.872], [8.636, 4.002, 6.754], [9.467, 0.99, 9.216], [2.878, 7.776, 11.509], [3.071, 0.876, 6.046], [10.462, 2.067, 8.513], [2.566, 7.814, 9.902], [3.133, 6.984, 16.963], [7.567, 6.722, 9.631], [4.095, 1.186, 12.87], [9.642, 5.365, 11.444], [10.382, 1.389, 11.681], [10.509, 8.349, 11.892], [5.674, 9.232, 11.696], [1.106, 8.886, 6.057], [8.149, 5.693, 12.008], [4.436, 5.568, 5.658], [0.708, 10.421, 5.597], [0.664, 2.913, 9.699], [4.964, 9.688, 5.657], [10.241, 6.297, 6.452], [1.336, 2.779, 5.554], [8.135, 10.068, 12.959], [4.23, 5.091, 11.21], [8.183, 0.128, 11.41], [3.713, 2.265, 11.783], [9.597, 0.328, 10.683], [3.165, 6.188, 11.778], [9.53, 5.018, 9.875], [2.011, 4.146, 6.186], [10.37, 9.393, 10.632], [1.316, 8.785, 7.684], [4.153, 4.334, 8.138], [2.107, 2.563, 11.872], [5.995, 3.208, 6.129], [0.04, 7.7, 5.674], [4.352, 5.691, 7.279], [10.421, 6.769, 11.569], [9.305, 8.808, 12.91], [7.597, 3.036, 6.024], [9.241, 5.176, 5.785], [3.046, 10.213, 9.236], [0.651, 2.788, 11.295], [7.037, 6.529, 11.146], [9.753, 3.099, 7.495], [6.752, 8.038, 11.554], [5.626, 4.54, 5.264], [3.855, 8.33, 7.579], [4.02, 8.399, 5.949], [4.667, 7.1, 5.213], [5.421, 1.825, 5.525], [1.115, 1.322, 7.705], [5.519, 10.112, 10.334], [2.792, 3.655, 7.54], [5.012, 0.698, 7.875], [2.661, 8.774, 8.601], [3.067, 4.83, 5.144], [4.311, 3.75, 12.083], [8.626, 5.834, 8.84], [2.369, 0.998, 15.847], [6.016, 2.668, 20.226], [2.384, 1.574, 25.032], [5.76, 9.382, 18.206], [3.784, 9.607, 20.709], [5.942, -0.304, 21.247], [7.634, 7.972, 24.605], [2.382, 5.386, 23.51], [0.634, 7.973, 24.608], [0.634, 2.722, 24.607], [7.634, 6.499, 23.217], [9.641, 0.021, 21.433], [0.633, 9.224, 23.023], [7.197, 7.917, 19.657], [0.634, 1.25, 23.217], [5.885, 6.827, 25.031], [0.634, 3.973, 23.025], [4.623, 5.311, 17.279], [9.382, 9.266, 24.978], [5.79, 6.816, 17.984], [2.177, 8.737, 19.715], [1.355, 3.777, 14.48], [9.383, 1.574, 25.031], [9.512, 2.77, 20.897], [4.134, 7.972, 24.608], [7.633, 1.249, 23.217], [5.885, 1.034, 18.898], [5.883, 5.385, 23.509], [8.212, 4.703, 19.138], [2.612, 5.309, 21.394], [5.916, 5.001, 21.352], [9.112, 7.949, 21.385], [2.383, 6.825, 25.033], [9.492, 6.517, 17.846], [5.883, 0.136, 23.507], [9.384, 6.825, 25.033], [9.818, 8.971, 19.234], [9.263, 5.27, 21.368], [4.132, 3.972, 23.026], [0.499, 8.75, 20.875], [7.633, 9.223, 23.021], [0.772, 4.725, 20.753], [4.132, 9.222, 23.024], [5.988, 3.97, 16.951], [2.381, 9.267, 24.981], [2.383, 0.137, 23.508], [0.634, 6.5, 23.218], [9.384, 0.137, 23.506], [5.884, 1.576, 25.032], [5.883, 4.017, 24.983], [0.577, 4.213, 18.895], [7.849, 0.359, 19.33], [7.634, 2.721, 24.608], [4.134, 1.25, 23.218], [4.814, 1.471, 17.339], [4.133, 6.498, 23.221], [7.631, 3.972, 23.024], [2.381, 4.016, 24.984], [7.67, 3.761, 20.836], [9.384, 5.386, 23.508], [7.879, 9.527, 20.863], [2.058, 0.009, 21.476], [10.131, -0.354, 16.648], [9.638, 4.478, 17.504], [4.198, 4.039, 20.848], [9.383, 4.015, 24.981], [0.507, 6.713, 20.139], [9.438, 0.79, 18.012], [5.884, 9.267, 24.98], [0.61, 1.586, 20.996], [8.95, 6.671, 19.777], [4.134, 2.721, 24.609], [0.593, 0.92, 19.164], [4.779, 6.249, 15.341], [0.278, 1.418, 14.769], [3.462, 8.468, 14.932], [5.811, 8.027, 18.899], [4.731, 7.92, 19.967], [3.933, 4.419, 18.938], [0.821, 8.102, 17.518], [3.988, 0.697, 19.655], [4.622, 0.465, 15.042], [6.472, 2.258, 15.169], [7.036, 2.984, 16.341], [7.484, 1.994, 17.505], [2.121, 2.887, 20.746], [0.631, 5.346, 16.294], [2.945, 4.316, 16.353], [3.508, 7.075, 15.443], [1.797, 4.824, 15.432], [2.341, 6.17, 14.728], [8.261, 3.886, 16.068], [2.509, 2.177, 17.941], [10.247, 2.422, 17.068], [6.444, 9.878, 13.042], [8.644, 0.5, 14.114]]}, "run_times": ["melt and quench of 2 cells with the learned potential PET-MAD, 64 runs (168 atoms): 2,144 to 7,727 s each on 4 vCPUs (AMD EPYC, Intel Xeon).", "r²SCAN relaxation, 127 runs (168 atoms): 392 to 2,006 s each on 16 vCPUs (AMD EPYC, Intel Xeon).", "HSE06 single point, 4 runs (168 atoms): 931 to 1,715 s each on 16 vCPUs (AMD EPYC, Intel Xeon)."]}